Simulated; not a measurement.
{"formula": "Zn3SbBr3", "space_group": "Pm", "property": "refractive index and optical absorption", "method": {"name": "r²SCAN+rVV10 by independent particles, moved to HSE06's gap, without excitons, local fields, phonons or spin–orbit coupling", "program": "dft", "known_error": "In our tests on 54 crystals with direct gaps over 1.2 eV, it missed the refractive index measured below the gap by 3% on average, while Abbe numbers were about a quarter too high, and absorption near the edge was often only half the measured."}, "notes": ["If p, d or f levels of Sb form a band edge, spin–orbit coupling mixes them, which can brighten a weak or forbidden transition, though not one that parity forbids, and can shrink the spread between polarisations.", "The onsets share the error of HSE06's gap. In our tests on 31 oxides and halides of Zn, Cd, Ga, In, Ge, Sn or Sb, HSE06's gap was nearly always narrower than the measured one, by 0.55 eV on average."], "caution": "Some of these results are doubtful; see the notes after them.", "structure": {"cell": {"a": 6.877, "b": 4.302, "c": 7.041, "beta": 93.56}, "sites": [["Zn", "1a", 0, 0, 0], ["Zn", "1a", 0.4633, 0, 0.7445], ["Zn", "1b", 0.5281, 0.5, 0.2088], ["Sb", "1a", 0.643, 0, 0.068], ["Br", "1a", 0.1124, 0, 0.679], ["Br", "1b", 0.1513, 0.5, 0.163], ["Br", "1b", 0.5715, 0.5, 0.5669]], "relaxed_in": "r²SCAN+rVV10", "starting_structure": "a calculated one, made by putting other elements into a structure from the Materials Project or the Crystallography Open Database and relaxing it with the learned potential PET-OMat"}, "values": {"refractive_index_at_long_wavelengths": 2.23, "electronic_permittivity": 4.99, "refractive_index_at_589_nm": 2.4, "refractive_index_at_589_nm_by_polarisation": {"at 30° from c": 2.36, "at 26° from a": 2.39, "along b": 2.44}, "birefringence_at_long_wavelengths": 0.068, "birefringence_at_589_nm": 0.081, "abbe_number": null, "onset_of_direct_absorption_at_1_per_μm_eV": 2.67, "onset_above_band_gap_eV": 1.13, "onset_of_direct_absorption_at_10_per_μm_eV": 3.23, "direct_absorption_at_589_nm_per_μm": 0.62, "efficiency_of_an_ideal_solar_cell_0.5_μm_thick_by_direct_absorption_percent": 14.3}, "ground_state": {"method": "r²SCAN+rVV10", "program": "dft", "energy_above_hull_meV_per_atom": 47, "magnetic_order": "none"}, "notes_on_the_results": {"notes": ["Every transition is moved up by 0.48 eV, which makes the least direct gap 1.54 eV, as in HSE06. That is also its band gap.", "The transition across r²SCAN+rVV10's least direct gap, at Γ, is weak: its Kane energy 2|p|²/m is 0.56 eV, as a mean over polarisations. The first transition at that point whose mean Kane energy is 1 eV or more lies 1.12 eV higher.", "Direct absorption that is under 1 per μm, but can still matter in a thick piece, begins at the least direct gap of 1.54 eV.", "Some polarisation reaches 1 per μm at 1.64 eV, and at 2.86 eV all of them do, a spread of 1.22 eV. The first polarisation lies along b and the last nearly perpendicular to the bc plane, 90° apart. In between, the strongest absorption falls back to 0.96 per μm, at 2.02 eV.", "Up to 9 eV, the mean ε₂, smoothed by 0.1 eV, has peaks of 7.2 at 4.9 eV and 5.6 at 6.2 eV.", "Light of 589 nm lies above the direct gap, so the index there is the real part of a complex one, which we haven't tested and which can change fast with the wavelength. The mean index rises by 0.1407 from 656 to 486 nm, for an Abbe number of 9.9, which doesn't count, since the crystal absorbs at or near those wavelengths.", "Sunlight (AM1.5G) offers 27.8 mA/cm² above the band gap of 1.54 eV, of which a film 500 nm thick on a mirror, with no reflection at its front, absorbs 12.7. With only the radiative loss of a perfect absorber with that gap, a film's efficiency would be 14.3%.", "The remaining notes are on the crystal's structure and ground state.", "At its size, the gap in r²SCAN+rVV10 is typically 20 to 40% too narrow, by our tests, and can be under half the real one."]}, "run_times": {"this_property": ["HSE06 single point with band energies (7 atoms, 80 k-points, bands at 2 k-points): 26 s on 16 vCPUs (Intel Xeon).", "r²SCAN+rVV10 single point with independent-particle optics (7 atoms, 80 k-points, 20-point k-mesh for the optics, 74 bands, k·p interpolation between the k-points): 45 s on 4 vCPUs (Intel Xeon).", "r²SCAN+rVV10 single point with independent-particle optics (7 atoms, 80 k-points, 1 k-point for the optics, 12 empty bands): 34 s on 4 vCPUs (Intel Xeon).", "Together these used 12 vCPU-minutes."]}}